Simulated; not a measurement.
{"formula": "Ce2Pb3Bi3", "space_group": "Pmmm", "property": "Bader charges", "method": {"name": "r²SCAN+rVV10, with Bader's analysis of the density", "program": "our DFT code", "known_error": "In our tests on over 100 crystals, our DFT code's and VASP's mean charges of an element differed by 0.01 e in the median, and by about 0.3 e at most, in perchlorates, where our DFT code's match a calculation with all the electrons."}, "notes": ["Sites are numbered by element in the order of the structure's list, and are given only where an element's atoms differ by 0.05 e or more.", "A Bader charge is not an oxidation state: in a salt it's usually smaller, and in an alloy it also counts how the atoms share the space.", "Our own script averages the atoms' charges, and gives any maximum of the density on a bond between two like atoms of a non-metal or metalloid to those atoms.", "Electrons between the atoms, as in an electride, count as an atom's unless the density has a maximum there.", "The values leave out spin–orbit coupling.", "The remaining notes are on the crystal's structure and ground state.", "r²SCAN leaves the 4f electron of trivalent Ce at the Fermi level, which can make an insulator a metal. A partly filled 4f shell has several states in r²SCAN, and a calculation can end in one that is up to 0.1 eV per atom above the lowest.", "r²SCAN+rVV10 can give a metal moments that are too large, or that the real one lacks, and can choose the wrong order."], "structure": {"cell": {"a": 4.673, "b": 4.976, "c": 10.24}, "sites": [["Ce", "2q", 0, 0, 0.2535], ["Pb", "1b", 0.5, 0, 0], ["Pb", "1e", 0, 0.5, 0], ["Pb", "1g", 0, 0.5, 0.5], ["Bi", "1d", 0.5, 0, 0.5], ["Bi", "2t", 0.5, 0.5, 0.2429]], "relaxed_in": "r²SCAN+rVV10", "starting_structure": "a calculated one, made by putting other elements into a structure from the Materials Project or the Crystallography Open Database and relaxing it with the learned potential PET-OMat"}, "values": {"mean_charges_e": {"Ce": 1.38, "Pb": -0.28, "Bi": -0.64}, "charges_of_unlike_sites_e": {"Pb1": -0.35, "Pb2": -0.27, "Pb3": -0.21}, "mean_basin_volumes_Å3": {"Ce": 23.4, "Pb": 30.3, "Bi": 33.5}}, "ground_state": {"method": "r²SCAN+rVV10", "program": "our DFT code", "energy_above_hull_meV_per_atom": 36, "magnetic_order": "antiferromagnetic"}, "run_times": {"this_property": ["Our DFT code, r²SCAN+rVV10 single point with Bader charges (16 atoms, 192 k-points, spin-polarised): 2.2 min on 16 vCPUs (Intel Xeon)."]}}